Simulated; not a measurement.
{"formula": "ScCd2Sn", "space_group": "P4/mmm", "property": "orbital make-up of the electronic states", "method": {"name": "r²SCAN, with Löwdin's projections of the states", "program": "our DFT code", "known_error": "In our tests on 61 crystals, our DFT code and VASP agreed within 0.05 eV on a centre and 1 point on a share nine times in ten, but another choice of orbitals often changes a share by 10 to 60% of itself, and typically moves a centre by 0.1 eV, or by 0.3 for an early metal's d and 0.7 for a metal's p."}, "notes": ["Our DFT code projects the states on free atoms' orbitals, made orthogonal by Löwdin's method, and our own script averages over energy, so counts and shares are approximate.", "A shell's centre is the mean energy of the middle 80% of its filled states, over all its element's atoms, and its marks are the means around their 10% and 90% points. Its count includes its share of the bonds, so a formally empty shell has one too.", "In our tests against measurement (in arXiv:1505.05245 and arXiv:2007.11150), r²SCAN put the d states of Zn and Cd 1.6 to 3.2 eV too high.", "Energies are from the Fermi level, and states are counted down to −17 eV. A shell may have gaps between its marks, so its centre is a mean and needn't be a level. Weight in a distant band can pull a mark far out, and the centre too.", "Densities of states are of both spins, and are converged to about 5%, except beside narrow peaks and in dips. Those at the Fermi level are averaged over about 0.1 eV, so beside a steep edge they take in its tail.", "The rest of the states lies in shells that aren't named, such as most elements' outer s, or in no orbital, as between the atoms. Most metals' empty p shells aren't projected on, so their neighbours' counts and shares take in part of that weight.", "The d shell of Sc is wide enough to take in part of the neighbours' states, so its weight in the filled states and at the Fermi level can be too high.", "These states are calculated without spin–orbit coupling, which would split Sn 5p."], "structure": {"cell": {"a": 4.318, "c": 4.661}, "sites": [["Sc", "1a", 0, 0, 0], ["Cd", "2e", 0, 0.5, 0.5], ["Sn", "1c", 0.5, 0.5, 0]], "relaxed_in": "r²SCAN", "starting_structure": "a calculated one from the Open Quantum Materials Database"}, "values": {"filled_shells": {"Sc 3d": {"electrons_per_atom": 2.2, "centre_eV": -1.72, "lower_mark_eV": -5.4, "upper_mark_eV": -0.3}, "Cd 4d": {"electrons_per_atom": 10.0, "centre_eV": -9.41, "lower_mark_eV": -9.9, "upper_mark_eV": -9.0}, "Sn 5s": {"electrons_per_atom": 1.6, "centre_eV": -7.77, "lower_mark_eV": -10.0, "upper_mark_eV": -3.9}, "Sn 5p": {"electrons_per_atom": 3.5, "centre_eV": -3.0, "lower_mark_eV": -6.4, "upper_mark_eV": -1.0}}, "states_at_the_fermi_level_per_eV_per_atom": 0.31, "mean_states_per_eV_per_atom_in_ranges_from_the_fermi_level": {"−1.5 to 0 eV": 0.43, "−0.3 to 0 eV": 0.29, "0 to 0.3 eV": 0.36, "0 to 1.5 eV": 0.54}, "shares_at_the_fermi_level_percent": {"Sc 3d": 57, "Sn 5p": 12, "Sn 5s": 1, "Cd 4d": 1, "the rest": 29}, "states_at_the_fermi_level_per_eV_per_atom_of_its_element": {"Sc 3d": 0.71, "Cd 4d": 0.006, "Sn 5s": 0.016, "Sn 5p": 0.15}}, "ground_state": {"method": "r²SCAN", "program": "our DFT code", "energy_above_hull_meV_per_atom": 0, "magnetic_order": "none"}, "notes_on_the_results": {"notes": ["Within 1.5 eV of the Fermi level the density of states, per eV and atom and averaged over about 0.1 eV, is highest (0.87) at +1.45 eV. Within 1.5 eV of the Fermi level it is lowest (0.29) at −0.20 eV."]}, "run_times": {"this_property": ["Our DFT code, r²SCAN single point with density of states (4 atoms, 8×8×8 k-mesh, 3,150-point k-mesh for the density of states): 22 s on 4 vCPUs (Intel Xeon)."]}}